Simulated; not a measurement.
{"property": "XPS core-level shifts at a defect", "host": "wurtzite AlN", "formula": "AlN", "space_group": "P6_3mc", "defect": "Ge on a site of Al next to a vacancy of N", "symbol": "Ge_Al–v_N(-2)", "charge": -2, "series": ["Core-level shifts of Ge in wurtzite AlN", "Core-level shifts of the host's atoms around a guest on a site of Al next to a vacancy of N in wurtzite AlN"], "method": "Every value is calculated by DFT, and not measured, in the plane-wave PAW program VASP 6.6.1. The cell has 160 sites, on a lattice from r²SCAN in our DFT code, with one mean-value k-point, a cutoff of 410 eV, a finer grid for the density than usual and the PAW files Al_GW, Ge_d_GW and N. The start is the lowest state of this charge in an earlier search of many sites, shapes and spins, in r²SCAN and HSE06. Its relaxation is in the meta-GGA r²SCAN, as a closed shell. That state's bonds, charges and core levels are used to choose at most three atoms, within 5.5 Å of the defect. On that structure, r²SCAN, the screened hybrid HSE06 and the GGA PBEsol give each one's binding energy as the difference of two total energies (ΔSCF), without and with a whole core hole. Its electron leaves the cell, the valence electrons relax, and the atoms and the other core electrons are held. The hole has no spin, and there is no spin–orbit coupling. Such an energy holds a constant of the PAW file, so only its shift is given, from a reference in the same supercell. Our own code aligns each cell with the perfect one by its far atoms' core levels, and takes out the potential of a charged defect's images, as Kumagai and Oba's point charges (Phys. Rev. B 89, 195205) in the crystal's calculated static permittivity. Bader charges are from critic2, with the smooth valence density summed in the whole density's basins, so they can differ from all-electron ones. The warm-ups start from neutral atoms' density, which in a charged cell draws a harmless warning from VASP's mixer (BRMIX).", "definitions": "A positive shift is to a higher binding energy. It's that between two peaks of one sample, with one Fermi level, in the limit of few defects. A defect that moves the Fermi level also moves all the peaks together, which isn't counted. A charged defect's own potential is counted, with no screening by free carriers or by a nearby defect of the other sign. The initial-state part is from the Kohn–Sham core level in the ground state, and the screening part is the rest, which is negative where the electrons screen the hole better than at the reference. The final state is the one that an SCF with a closed shell reached, and there are no satellites, widths or intensities. Few atoms lie beside a dilute defect, so a shift doesn't show that its peak could be seen. A small v is a vacancy.", "lab_check": "This method missed its lab check, whose mark was a mean miss of 25%. On 36 shifts of a host's atom with one or two known bonds changed, r²SCAN's mean miss was 0.63 eV, or 56% of the measured shifts' mean size (59% in HSE06 and 52% in PBEsol). Of the 34 that were measured at 0.3 eV or more, it gave 33 the right sign and 1 almost no shift, but it gave the smaller shift of Si–H in silicon the wrong sign. All are lines of O, C, Si, Ge or As, so no metal's line was checked, and none was measured at a lone defect in a bulk crystal. They are of the same bond at a surface, at an interface or in a film, where its strain, screening and charge differ. Our shift was too large in 13 of the 14 where our defect was charged (mostly O–H), and too small in 15 of the 22 where it was neutral. On 6 shifts between two forms of a guest, mostly in heavily doped or implanted samples, r²SCAN's mean miss was 2.55 eV (89%), with every sign right. Most of that miss is from two shifts in SiO₂ between forms of opposite charge, which it made about 2.5 times too large.", "known_error": "In our tests in r²SCAN, a cell about twice as large moved 35 shifts at 16 charged defects by a mean 0.02 eV (1.5% of their mean size) and at most 0.08, and 12 shifts at 6 neutral ones by a mean 0.04 eV (6%) and at most 0.15, at a deep defect in silicon. A cutoff of 600 eV with harder PAW files for the light elements moved 20 shifts by a mean 0.01 eV (0.7%). Like atoms' core levels in the perfect cells differ by up to 0.04 eV, and mostly by under 0.01, so a shift of under 0.1 eV means little. Searching 61 defects again, with three times the random moves, found a lower state at 7 of their 183 stable charges (4%).", "notes": ["In our tests on a few gas molecules, the frozen core of this PAW file for Al put two Al 2p shifts a mean 0.15 eV (12%) off all-electron ΔSCF's in PySCF."], "lines": [{"line": "Ge 2p", "atom": "Ge1", "which": "the defect's own Ge", "neighbours_in_r²SCAN": "3 N at 2.34 to 2.86 Å and 4 Al at 2.36 to 2.89 Å", "Bader_charge_in_r²SCAN_e": -1.48, "against": "the line of Ge_Al(+1) in the same crystal", "shift_eV": {"r²SCAN": -4.55, "HSE06": -4.44, "PBEsol": -4.26}, "agreement_between_methods": "The three methods agree on the sign. They span 0.29 eV, or 7% of their mean size.", "parts_in_r²SCAN_eV": {"initial_state": -3.7, "screening": -0.85}, "alignment_and_images_included_in_r²SCAN_eV": -1.26, "reference_sites_in_r²SCAN": [{"neighbours": "4 N at 1.87 to 1.88 Å", "Bader_charge_e": 2.03}]}, {"line": "Al 2p", "atom": "Al5", "which": "the Al whose bonds the defect changes most, or one of several such, which is on or near a site of its own, 2.4 Å from the nearest part of the defect", "neighbours_in_r²SCAN": "3 N at 1.88 to 1.91 Å and 1 Ge at 2.36 Å", "Bader_charge_in_r²SCAN_e": 2.3, "against": "the line of Al in the perfect crystal", "shift_eV": {"r²SCAN": -1.61, "HSE06": -1.57, "PBEsol": -1.51}, "agreement_between_methods": "The three methods agree on the sign. They span 0.10 eV, or 6% of their mean size.", "parts_in_r²SCAN_eV": {"initial_state": -1.14, "screening": -0.47}, "alignment_and_images_included_in_r²SCAN_eV": -0.82, "reference_sites_in_r²SCAN": [{"neighbours": "4 N at 1.89 to 1.90 Å", "Bader_charge_e": 2.41}]}, {"line": "N 1s", "atom": "N2", "which": "the N whose bonds the defect changes most, or one of several such, which is on or near a site of its own, 1.8 Å from the nearest part of the defect", "neighbours_in_r²SCAN": "3 Al at 1.87 to 1.88 Å and 1 Ge at 2.34 Å", "Bader_charge_in_r²SCAN_e": -2.19, "against": "the line of N in the perfect crystal", "shift_eV": {"r²SCAN": -1.64, "HSE06": -1.62, "PBEsol": -1.57}, "agreement_between_methods": "The three methods agree on the sign. They span 0.07 eV, or 4% of their mean size.", "parts_in_r²SCAN_eV": {"initial_state": -0.94, "screening": -0.7}, "alignment_and_images_included_in_r²SCAN_eV": -0.84, "reference_sites_in_r²SCAN": [{"neighbours": "4 Al at 1.89 to 1.90 Å", "Bader_charge_e": -2.41}]}], "structure_in_r²SCAN": {"shape": "One Ge lies 0.83 Å from a 4-fold site of N, with 3 N at 2.34 to 2.86 Å and 4 Al at 2.36 to 2.89 Å. A 4-fold site of Al is empty, 1.07 Å from the Ge.", "largest_force_eV_per_Å": 0.03, "triplet_above_the_closed_shell_at_this_structure_and_k_point_eV": 0.78, "nearest_and_most_shifted_atoms": {"columns": "atom, x, y and z (Å from the defect's middle), Bader charge (e), and initial-state shift (eV; Al 2p, Ge 2p and N 1s) from its own site in the perfect crystal, or for one of the defect's own atoms from its reference", "rows": ["Ge1 -0.458 -0.208 -0.175 -1.48 -3.70", "N2 0.402 1.949 -0.432 -2.19 -0.94", "N3 2.157 -0.771 -0.486 -2.27 -1.94", "N4 0.465 0.222 2.501 -2.33 -2.08", "Al5 -2.698 0.382 0.284 +2.30 -1.14", "Al6 -1.016 -0.628 -2.456 +2.29 -1.11", "Al7 -0.933 -2.532 0.273 +2.29 -0.86", "Al8 -1.107 -0.678 2.605 +2.42 -1.04", "Al9 1.961 2.799 0.177 +2.41 -0.79", "Al10 0.451 1.953 -2.304 +2.41 -0.94", "Al11 2.023 -0.689 -2.304 +2.41 -1.19", "Al12 -1.111 2.850 0.187 +2.41 -0.91", "Al13 2.006 -0.692 2.677 +2.42 -1.20", "N14 0.548 0.234 -3.059 -2.42 -1.21", "Al15 3.548 0.184 0.170 +2.41 -1.17", "Al16 2.025 -2.461 0.166 +2.41 -1.17", "Al17 0.445 2.006 2.704 +2.41 -1.21"]}, "references": {"Ge_Al(+1)": "One Ge lies on a 4-fold site of Al, with 4 N at 1.87 to 1.88 Å."}, "primitive_cell_Å": ["3.1071 0.0000 0.0000", "-1.5536 2.6908 0.0000", "0.0000 0.0000 4.9789"], "supercell_matrix": [[-4, 0, 0], [1, -2, 2], [2, 5, 0]], "nearest_image_Å": 12.4}, "run_times": ["r²SCAN relaxation in VASP, with core levels and a triplet's single point, 2 runs (159 to 160 atoms): 377 to 629 s each on 16 vCPUs (AMD EPYC, Intel Xeon).", "r²SCAN relaxation of the perfect cell in VASP, with core levels (160 atoms): 212 s on 16 vCPUs (AMD EPYC).", "r²SCAN single point in VASP, and its Bader charges in critic2, 3 runs (159 to 160 atoms): 321 to 461 s each on 16 vCPUs (AMD EPYC, Intel Xeon).", "r²SCAN single points without a core hole and with each, in VASP, from a semilocal warm-up, 4 runs (159 to 160 atoms): 349 to 805 s each on 16 vCPUs (AMD EPYC, Intel Xeon).", "HSE06 single point without a core hole, in VASP, from a semilocal warm-up, 3 runs (159 to 160 atoms): 575 to 840 s each on 16 vCPUs (AMD EPYC, Intel Xeon).", "HSE06 single point with a core hole, in VASP, from a semilocal warm-up, 6 runs (159 to 160 atoms): 332 to 755 s each on 16 vCPUs (AMD EPYC, Intel Xeon).", "PBEsol single points without a core hole and with each, in VASP, from a semilocal warm-up, 4 runs (159 to 160 atoms): 110 to 318 s each on 16 vCPUs (AMD EPYC).", "PBEsol single point without a core hole, in VASP, from a semilocal warm-up (160 atoms): 184 s on 16 vCPUs (AMD EPYC)."]}